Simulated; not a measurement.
{"material": "amorphous Si₇₇H₂₃ at 2.068 g/cm³", "family": "covalent amorphous films", "design": {"base": "Si", "second": "H", "second_percent": 23, "third": null, "third_percent": 0, "fourth": null, "fourth_percent": 0, "packing": 93}, "nominal_atomic_percent": {"H": 23.0, "Si": 77.0}, "method": "One cell of this glass, which learned potentials quenched from the melt and DFT then relaxed. One cell's values scatter about the glass's. Springs hindered gas molecules from forming while it was hot, and where there is Si they also hinder any O from bonding to C or H. The density is an input. So fast a quench leaves far more dangling bonds than a real film has, and the composition may really crystallise or unmix. VASP then calculated the cells in r²SCAN+rVV10 at one k-point, without spin. A cell counts as relaxed if no force is over 0.15 eV/Å. A learned potential proposes how the ions follow a strain or a field, and directions in which it slides are pinned. That can leave one cell's modulus a fifth too high. The moduli are Voigt's averages, an upper bound. Neighbours are counted within 0.4 Å of the sum of their covalent radii but not across four-membered rings, and their means are over the atoms other than hydrogen. The mean bond length averages each kind of bond's median, and leaves out bonds to hydrogen. The formation energy is from the elements' crystals and molecules, whose runs had their own cutoff and k-meshes, with no correction. The electrons' responses are plain r²SCAN's. The spectrum is of independent electrons on a finer mesh, with the empty bands raised by HSE06's shift. The index is at 633 nm, from ε∞ in a finite field, with that spectrum's dispersion. A defect's absorption can pull a cell's index below √ε∞.", "check_against_measurements": {"summary": "Against measurements on deposited films, at their measured densities, this method's mean error, and its root-mean-square error in a change, were: Young's modulus 15% high and 31% (9 cases, and 4 with no value); index 31% high and 76% (10 cases, and 7 with no value); dielectric constant κ 4% low and 23% (13 cases, and 1 with no value). Over amorphous materials of all sorts, they were 1% high and 2% for 50 bond lengths, and 1% high and 13% for 53 coordination numbers. The index did no better than predicting no change. No formation energy or thermal conductivity was compared.", "properties": {"Young's modulus": {"bar": "missed, with an error in a change of 31%, against a bar of 22% and 143% for predicting no change", "least_change_taken_as_resolved": "37%"}, "dielectric constant κ": {"bar": "missed, with an error in a change of 23%, against a bar of 15% and 40% for predicting no change", "least_change_taken_as_resolved": "27%"}, "mean bond length": {"bar": "missed, with an error in a change of 2.7% among films, against a bar of 2% and 22% for predicting no change", "least_change_taken_as_resolved": "4%"}, "mean coordination number": {"bar": "missed, with an error in a change of 13% (15% among films), against a bar of 10% and 69% for predicting no change", "least_change_taken_as_resolved": "17%"}}, "failed": {"refractive index": "an error in a change of 76%, against a bar of 3.5% and 18% for predicting no change"}}, "atoms_in_the_cell": {"H": 28, "Si": 93}, "density_g_per_cm3": 2.068, "youngs_modulus_gpa": 81.344, "mean_coordination": 3.968, "mean_bond_length_angstrom": 2.352, "formation_energy_ev_per_atom": 0.219, "pressure_gpa": 0.244, "refractive_index": 3.694, "bulk_modulus_gpa": 52.257, "shear_modulus_gpa": 32.785, "electronic_dielectric_constant": 13.035, "hse06_gap_between_levels_at_gamma_ev": 0.61, "failures": ["It gave no ions' response. The learned potential, which proposes the ions' moves, kept sliding into other minima."], "structure_from_the_learned_potential": {"cubic_cell_side_angstrom": 12.846, "positions_angstrom": {"H": [[4.9, 7.213, 6.28], [0.106, 5.043, 11.188], [1.895, 9.167, 6.271], [11.722, 7.445, 7.009], [8.945, 10.928, 7.24], [4.661, 7.813, 9.035], [10.455, 11.529, 9.369], [4.791, 10.938, 7.217], [3.465, 10.63, 8.627], [6.433, 7.402, 7.567], [5.465, 3.2, 11.401], [4.952, 0.1, 1.037], [6.046, 11.114, 9.554], [12.44, 9.439, 6.093], [3.488, 5.696, 8.663], [3.183, 3.865, 6.705], [6.008, 0.285, 4.186], [5.663, 4.225, 7.316], [3.763, 8.27, 5.177], [9.577, 6.953, 7.59], [3.637, 2.877, 8.633], [5.036, 1.252, 7.57], [7.772, 2.073, 7.46], [12.683, 8.586, 8.238], [5.776, 4.226, 9.556], [0.414, 3.495, 7.308], [10.25, 9.21, 7.235], [2.25, 11.851, 7.395]], "Si": [[1.911, 6.863, 12.739], [1.337, 6.205, 5.344], [10.997, 2.557, 5.535], [12.25, 6.122, 6.63], [8.476, 0.863, 7.976], [9.009, 7.774, 4.625], [2.291, 8.322, 5.107], [10.608, 5.548, 0.866], [6.035, 10.473, 6.557], [3.89, 2.11, 2.618], [10.973, 4.846, 5.119], [1.57, 0.513, 5.044], [10.29, 5.957, 11.413], [3.422, 9.421, 11.336], [1.753, 7.868, 10.638], [12.784, 9.024, 9.652], [10.73, 8.814, 3.427], [0.534, 3.697, 2.486], [1.938, 0.459, 7.34], [4.57, 9.657, 0.533], [11.938, 10.206, 4.925], [6.825, 3.999, 1.286], [8.488, 5.588, 1.803], [7.159, 4.141, 10.085], [7.118, 8.704, 7.72], [6.128, 12.093, 10.685], [8.548, 4.807, 8.316], [12.254, 0.965, 4.448], [3.817, 1.42, 8.411], [10.303, 3.573, 10.866], [6.489, 10.905, 12.723], [9.101, 9.459, 11.191], [12.048, 9.518, 0.154], [12.698, 5.494, 3.719], [11.772, 2.207, 11.99], [8.255, 6.204, 10.252], [5.211, 4.204, 12.464], [3.393, 3.106, 0.518], [2.049, 4.892, 1.145], [0.793, 8.294, 1.372], [2.531, 1.429, 11.952], [3.624, 12.686, 2.019], [12.537, 4.476, 8.187], [12.741, 0.049, 2.348], [4.34, 6.265, 11.759], [6.594, 12.799, 1.197], [1.952, 9.433, 3.098], [6.857, 8.125, 3.883], [11.139, 12.781, 12.18], [5.116, 8.079, 10.433], [0.955, 4.429, 10.125], [0.778, 2.133, 10.578], [7.903, 11.868, 6.735], [8.94, 5.447, 4.123], [11.87, 7.064, 2.273], [8.063, 0.456, 10.2], [2.901, 11.153, 9.899], [4.958, 7.371, 0.964], [5.702, 3.518, 3.249], [2.042, 2.55, 3.952], [9.695, 1.806, 2.102], [0.574, 11.319, 9.869], [10.583, 12.516, 1.566], [5.806, 10.175, 4.18], [6.86, 4.814, 6.643], [8.257, 2.488, 11.311], [9.214, 8.21, 6.888], [7.226, 7.565, 1.599], [11.129, 8.265, 11.143], [10.473, 3.484, 8.575], [8.765, 12.556, 4.7], [5.816, 6.528, 5.342], [3.998, 0.284, 10.474], [0.836, 11.355, 3.841], [7.488, 3.65, 4.756], [2.778, 5.871, 9.965], [0.209, 11.469, 12.166], [2.722, 4.322, 5.368], [11.429, 3.269, 1.236], [7.791, 1.972, 0.714], [6.857, 12.137, 3.441], [9.711, 11.71, 10.654], [0.057, 0.616, 8.795], [9.057, 1.986, 4.395], [3.339, 6.472, 2.409], [10.811, 1.291, 7.568], [7.401, 8.392, 10.009], [4.397, 5.241, 4.061], [3.991, 10.459, 2.663], [1.642, 12.792, 0.697], [10.914, 12.202, 5.48], [8.254, 9.451, 0.512], [10.219, 10.184, 1.597]]}}, "structure_relaxed_by_dft": {"cubic_cell_side_angstrom": 12.846, "positions_angstrom": {"H": [[4.886, 7.218, 6.303], [0.15, 5.038, 11.245], [1.959, 9.182, 6.238], [11.735, 7.458, 7.089], [8.86, 10.943, 7.27], [4.652, 7.834, 9.037], [10.477, 11.509, 9.345], [4.698, 10.946, 7.173], [3.47, 10.56, 8.646], [6.474, 7.4, 7.559], [5.551, 3.261, 11.378], [4.938, 0.088, 1.016], [6.108, 11.115, 9.52], [12.468, 9.409, 6.084], [3.418, 5.746, 8.528], [3.209, 3.841, 6.723], [5.982, 0.252, 4.231], [5.634, 4.29, 7.349], [3.815, 8.268, 5.098], [9.626, 7.058, 7.671], [3.592, 2.875, 8.695], [5.048, 1.32, 7.553], [7.722, 2.096, 7.49], [12.682, 8.658, 8.201], [5.767, 4.098, 9.485], [0.458, 3.497, 7.347], [10.252, 9.323, 7.181], [2.295, 11.825, 7.402]], "Si": [[1.859, 6.817, 12.726], [1.339, 6.214, 5.36], [11.012, 2.569, 5.513], [12.258, 6.142, 6.677], [8.447, 0.882, 7.968], [9.003, 7.773, 4.667], [2.336, 8.315, 5.074], [10.624, 5.563, 0.868], [5.97, 10.479, 6.562], [3.904, 2.117, 2.612], [10.991, 4.867, 5.139], [1.578, 0.47, 5.03], [10.26, 5.954, 11.42], [3.402, 9.422, 11.354], [1.739, 7.866, 10.63], [12.782, 9.057, 9.629], [10.728, 8.828, 3.453], [0.528, 3.681, 2.485], [1.956, 0.433, 7.33], [4.582, 9.641, 0.529], [11.928, 10.219, 4.955], [6.82, 4.039, 1.293], [8.515, 5.585, 1.828], [7.157, 4.083, 10.012], [7.108, 8.73, 7.727], [6.162, 12.081, 10.671], [8.567, 4.836, 8.302], [12.253, 0.963, 4.446], [3.821, 1.43, 8.4], [10.332, 3.587, 10.86], [6.479, 10.914, 12.728], [9.095, 9.451, 11.191], [12.025, 9.502, 0.166], [12.714, 5.479, 3.723], [11.795, 2.196, 11.972], [8.195, 6.185, 10.247], [5.221, 4.232, 12.457], [3.432, 3.084, 0.491], [2.045, 4.835, 1.117], [0.783, 8.269, 1.362], [2.565, 1.399, 11.935], [3.605, 12.673, 2.057], [12.552, 4.478, 8.215], [12.73, 0.036, 2.354], [4.272, 6.253, 11.72], [6.583, 12.806, 1.243], [1.936, 9.426, 3.069], [6.852, 8.096, 3.887], [11.149, 12.777, 12.17], [5.094, 8.083, 10.45], [0.977, 4.433, 10.152], [0.812, 2.126, 10.563], [7.828, 11.889, 6.744], [8.945, 5.444, 4.146], [11.87, 7.072, 2.309], [8.095, 0.465, 10.205], [2.903, 11.137, 9.897], [4.971, 7.341, 0.971], [5.708, 3.526, 3.255], [2.044, 2.542, 3.949], [9.674, 1.812, 2.104], [0.576, 11.343, 9.88], [10.576, 12.528, 1.56], [5.797, 10.145, 4.181], [6.853, 4.821, 6.657], [8.284, 2.501, 11.314], [9.223, 8.28, 6.922], [7.244, 7.558, 1.589], [11.134, 8.257, 11.119], [10.48, 3.481, 8.571], [8.768, 12.545, 4.726], [5.789, 6.514, 5.36], [4.027, 0.25, 10.448], [0.825, 11.327, 3.832], [7.491, 3.643, 4.776], [2.784, 5.894, 9.874], [0.215, 11.446, 12.189], [2.704, 4.309, 5.402], [11.425, 3.263, 1.222], [7.777, 2.003, 0.713], [6.854, 12.123, 3.479], [9.733, 11.695, 10.635], [0.058, 0.626, 8.769], [9.057, 1.981, 4.4], [3.344, 6.404, 2.364], [10.773, 1.296, 7.533], [7.375, 8.402, 10.021], [4.371, 5.225, 4.066], [3.992, 10.432, 2.67], [1.64, 12.792, 0.697], [10.913, 12.205, 5.532], [8.257, 9.468, 0.524], [10.208, 10.199, 1.615]]}}, "run_times": ["melt and quenches on learned NEPs in LAMMPS, and an anneal on PET-MAD-S 1.6, 6 runs (121 to 122 atoms): 4,184 to 5,518 s each on 4 vCPUs (AMD EPYC).", "r²SCAN+rVV10 relaxation in VASP, 6 runs (121 to 122 atoms): 327 to 1,004 s each on 16 vCPUs (AMD EPYC, Intel Xeon).", "r²SCAN response to a field in VASP, 2 runs (121 atoms): 948 to 1,074 s each on 16 vCPUs (AMD EPYC).", "r²SCAN+rVV10 force constants in VASP, with no result: 427 s on 16 vCPUs (AMD EPYC).", "r²SCAN+rVV10 elastic constants in VASP, 6 runs (121 to 122 atoms): 613 to 912 s each on 16 vCPUs (AMD EPYC, Intel Xeon).", "HSE06 levels in VASP, 4 runs (121 to 122 atoms): 68 to 95 s each on 16 vCPUs (AMD EPYC, Intel Xeon).", "r²SCAN optical spectrum in VASP, 4 runs (121 to 122 atoms): 328 to 491 s each on 16 vCPUs (AMD EPYC, Intel Xeon).", "r²SCAN response to a field in VASP, with no result, 2 runs: 67 to 86 s each on 16 vCPUs (AMD EPYC).", "r²SCAN+rVV10 force constants in VASP (121 atoms): 764 s on 16 vCPUs (AMD EPYC)."]}